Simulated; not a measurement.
{"material": "amorphous Si₀.₈Al₀.₂O₁.₃₈N₀.₃₅ on 4H-SiC", "family": "amorphous insulators on GaN and silicon carbide", "design": {"channel": "4H-SiC", "host": "Si", "guest": "Al", "share": 0.2, "nitrogen": 0.2}, "what": "one cell of amorphous Si₀.₈Al₀.₂O₁.₃₈N₀.₃₅", "formula": "Al9N15O61Si35", "method": "Quenched from the melt with the learned potential PET-MAD, which also gave the vibrations, and relaxed with its cell in r²SCAN (our DFT code). The gap with vibrations is from one snapshot, so its difference from the gap at rest is noisy. A gap is at Γ. It passes over one filled level for every 20 anions, and up to as many empty ones that are spread over fewer than ten atoms. The optical permittivity is from r²SCAN in VASP.", "check_against_measurements": {"summary": "Barriers for holes were compared with 18 photoemission values from three groups, mostly of simple oxides on GaN. A change of insulator within one group's values was 0.63 eV off, against 1.03 eV for predicting no change, but among the metal oxides alone it was hardly better than predicting no change. Barriers for electrons failed the same check (1.6 eV off, no better than no change), and oxynitrides, the interface's own dipole and the other properties are unchecked.", "properties": {"barrier for holes": {"bar": "missed, with an error in a change of 0.63 eV, where 0.5 was allowed and predicting no change gives 1.03", "least_change_taken_as_resolved": "0.65 eV"}}, "failed": {"barrier for electrons": "an error in a change of 1.63 eV, against a bar of 0.50 and 1.60 for predicting no change"}}, "known_limit": "Against 12 measured cases on GaN and SiC, ten of this method's conduction edges were within about 0.8 eV, as often high as low. MgO's was about 3 eV too low, and that of an oxide of Al and Ti 1.5 eV too high. So a change in the barrier for electrons between insulators was no better than predicting none.", "caveats": ["By our own rule, a cell is partly crystallised if its cations' strongest Bragg peak is over half a perfect crystal's. Glassy ones have 0.15 to 0.4 of it, and some lie between.", "The hybrid's gaps of these glasses can miss those of real films by about 2 eV either way. Silica's is 9.9 eV against a measured 8.9 (Afanas'ev and Stesmans, 2000), and MgO's barriers on GaN are 2.3 eV for holes and 0.1 for electrons, against a measured 1.2 and 2.8 (Supardan and colleagues, 2019)."], "quench_ps": 13.8, "partly_crystallised": false, "density_g_cm3": 2.537, "optical_permittivity_zz": 2.522, "gap_ev": {"r2scan": 4.396, "hse06": 5.373, "dielectric_dependent_pbe0": 7.505, "dielectric_dependent_pbe0_with_vibrations": 7.248}, "cations": {"Al": {"anions_around": 4.0, "median_bond_angstrom": 1.777}, "Si": {"anions_around": 4.057, "median_bond_angstrom": 1.643}}, "largest_force_left_ev_angstrom": 0.051, "structure_from_learned_potential": {"lattice_angstrom": [[11.663, 0.0, 0.0], [0.0, 11.663, 0.0], [0.0, 0.0, 11.663]], "sites_fractional": [["N", 0.1678, 0.4978, 0.6009], ["O", 0.5278, 0.2778, 0.4944], ["N", 0.1301, 0.5743, 0.8512], ["O", 0.4258, 0.0604, 0.5129], ["O", 0.9852, 0.811, 0.8023], ["O", 0.3622, 0.4312, 0.4507], ["O", 0.0331, 0.8723, 0.4537], ["Si", 0.8645, 0.564, 0.1107], ["O", 0.6869, 0.1126, 0.8974], ["O", 0.8513, 0.0089, 0.7929], ["O", 0.8063, 0.4774, 0.3573], ["N", 0.3732, 0.3031, 0.8642], ["O", 0.6777, 0.6728, 0.501], ["N", 0.5444, 0.1247, 0.6758], ["Si", 0.5631, 0.6406, 0.5696], ["N", 0.5488, 0.6962, 0.9573], ["Si", 0.421, 0.0419, 0.6684], ["Si", 0.1429, 0.8315, 0.5301], ["O", 0.4454, 0.9291, 0.9398], ["Si", 0.1167, 0.0479, 0.975], ["O", 0.9799, 0.3491, 0.6283], ["Si", 0.2334, 0.6939, 0.3209], ["Si", 0.3064, 0.4402, 0.3211], ["Si", 0.7898, 0.7551, 0.4945], ["Si", 0.953, 0.2079, 0.2471], ["O", 0.848, 0.7593, 0.6184], ["Si", 0.8889, 0.093, 0.6886], ["O", 0.0425, 0.182, 0.3534], ["O", 0.108, 0.0093, 0.8383], ["Al", 0.1217, 0.8609, 0.8073], ["Si", 0.1181, 0.3627, 0.616], ["Si", 0.4144, 0.7633, 0.6621], ["O", 0.3055, 0.7003, 0.712], ["O", 0.2592, 0.1271, 0.3798], ["Si", 0.9311, 0.9649, 0.1189], ["O", 0.2576, 0.0489, 0.9881], ["Al", 0.1493, 0.0582, 0.7006], ["O", 0.1284, 0.7688, 0.252], ["O", 0.936, 0.5849, 0.9968], ["N", 0.9001, 0.4032, 0.8516], ["Si", 0.7297, 0.9832, 0.5253], ["O", 0.9253, 0.087, 0.1841], ["Al", 0.552, 0.8437, 0.9985], ["N", 0.6244, 0.3538, 0.2553], ["O", 0.6633, 0.8936, 0.8813], ["Al", 0.6514, 0.1912, 0.778], ["O", 0.4053, 0.3487, 0.6647], ["O", 0.1758, 0.6566, 0.0628], ["N", 0.063, 0.9359, 0.0571], ["Si", 0.3264, 0.0129, 0.4122], ["Si", 0.4763, 0.3801, 0.7962], ["O", 0.3114, 0.4826, 0.9966], ["Al", 0.9903, 0.812, 0.3242], ["Al", 0.0986, 0.2963, 0.0506], ["N", 0.442, 0.9018, 0.6972], ["O", 0.7524, 0.6496, 0.0951], ["O", 0.7698, 0.4356, 0.6838], ["O", 0.4718, 0.3266, 0.0632], ["Si", 0.3044, 0.2574, 0.746], ["O", 0.1632, 0.2743, 0.519], ["O", 0.231, 0.8352, 0.9089], ["Si", 0.5613, 0.6184, 0.8353], ["Si", 0.4607, 0.3928, 0.5353], ["O", 0.2168, 0.3353, 0.3116], ["O", 0.2457, 0.2781, 0.0655], ["N", 0.9077, 0.6003, 0.7764], ["O", 0.6466, 0.0786, 0.4644], ["Si", 0.347, 0.3449, 0.0062], ["Al", 0.5957, 0.8668, 0.7426], ["O", 0.9432, 0.6014, 0.2216], ["O", 0.811, 0.2151, 0.7172], ["O", 0.7619, 0.8793, 0.4392], ["O", 0.3003, 0.8672, 0.1097], ["O", 0.8273, 0.9666, 0.0202], ["Si", 0.9929, 0.5212, 0.8832], ["O", 0.0159, 0.5402, 0.4327], ["O", 0.912, 0.8662, 0.2137], ["Al", 0.1864, 0.6085, 0.7151], ["O", 0.5699, 0.518, 0.0971], ["Si", 0.5283, 0.4044, 0.1682], ["O", 0.4506, 0.7163, 0.5326], ["O", 0.3952, 0.9649, 0.302], ["Si", 0.645, 0.6015, 0.0214], ["O", 0.0164, 0.2996, 0.1702], ["O", 0.8783, 0.7033, 0.3952], ["O", 0.058, 0.1698, 0.9799], ["Si", 0.1869, 0.5438, 0.9836], ["O", 0.8158, 0.4375, 0.1383], ["Si", 0.1081, 0.6013, 0.5184], ["O", 0.6736, 0.9205, 0.6329], ["N", 0.2994, 0.117, 0.7035], ["Si", 0.8753, 0.3476, 0.7181], ["O", 0.02, 0.1216, 0.669], ["Si", 0.1662, 0.231, 0.3872], ["O", 0.4093, 0.4428, 0.2338], ["O", 0.3565, 0.7455, 0.2806], ["N", 0.0727, 0.7019, 0.6248], ["N", 0.1948, 0.7057, 0.4595], ["O", 0.8355, 0.2642, 0.2931], ["O", 0.8416, 0.0507, 0.5667], ["O", 0.2327, 0.5567, 0.3017], ["Si", 0.7614, 0.3784, 0.2579], ["Si", 0.7636, 0.9986, 0.9022], ["Si", 0.3153, 0.9244, 0.9762], ["Si", 0.7983, 0.5101, 0.8029], ["O", 0.5225, 0.8541, 0.1468], ["Al", 0.1499, 0.8002, 0.0954], ["O", 0.6006, 0.3276, 0.7969], ["N", 0.5566, 0.7041, 0.7123], ["Si", 0.9077, 0.5674, 0.3515], ["O", 0.2535, 0.9183, 0.477], ["O", 0.5408, 0.5029, 0.567], ["O", 0.1548, 0.9069, 0.6589], ["Si", 0.4029, 0.8573, 0.2126], ["Si", 0.9491, 0.7176, 0.708], ["O", 0.0886, 0.439, 0.9975], ["N", 0.6847, 0.552, 0.8816], ["Si", 0.5466, 0.146, 0.5303], ["O", 0.1778, 0.3095, 0.7331], ["O", 0.468, 0.5169, 0.8069]]}, "structure_after_r2scan": {"lattice_angstrom": [[11.655, -0.117, -0.053], [-0.117, 11.571, 0.007], [-0.053, 0.007, 11.706]], "sites_fractional": [["N", 0.1655, 0.496, 0.6013], ["O", 0.5288, 0.2797, 0.4951], ["N", 0.1292, 0.5799, 0.8515], ["O", 0.4273, 0.0612, 0.5138], ["O", 0.9873, 0.8128, 0.7997], ["O", 0.3626, 0.4311, 0.4504], ["O", 0.0371, 0.8736, 0.4527], ["Si", 0.8637, 0.5637, 0.1108], ["O", 0.692, 0.1158, 0.9001], ["O", 0.8504, 0.0081, 0.793], ["O", 0.8009, 0.4768, 0.3552], ["N", 0.3708, 0.3036, 0.8638], ["O", 0.6775, 0.6728, 0.5003], ["N", 0.547, 0.1259, 0.6766], ["Si", 0.5632, 0.6436, 0.5701], ["N", 0.5505, 0.6968, 0.9572], ["Si", 0.4216, 0.0428, 0.6691], ["Si", 0.1435, 0.8278, 0.5316], ["O", 0.4472, 0.9339, 0.9443], ["Si", 0.1182, 0.0489, 0.9751], ["O", 0.9779, 0.3474, 0.6278], ["Si", 0.2317, 0.6911, 0.3203], ["Si", 0.3074, 0.4381, 0.3202], ["Si", 0.7907, 0.7562, 0.4925], ["Si", 0.951, 0.2089, 0.2452], ["O", 0.8498, 0.7609, 0.616], ["Si", 0.8888, 0.0926, 0.6893], ["O", 0.04, 0.1803, 0.351], ["O", 0.1121, 0.0096, 0.8392], ["Al", 0.1252, 0.8602, 0.8088], ["Si", 0.1166, 0.3594, 0.6155], ["Si", 0.4145, 0.7644, 0.6601], ["O", 0.3055, 0.6992, 0.7087], ["O", 0.2538, 0.1194, 0.3842], ["Si", 0.9323, 0.964, 0.1184], ["O", 0.2593, 0.0531, 0.9901], ["Al", 0.149, 0.0569, 0.7004], ["O", 0.1285, 0.7684, 0.2517], ["O", 0.9354, 0.584, 0.9976], ["N", 0.8991, 0.4028, 0.8501], ["Si", 0.7294, 0.9838, 0.5239], ["O", 0.9237, 0.0881, 0.1802], ["Al", 0.5513, 0.8452, 0.0007], ["N", 0.6209, 0.3475, 0.2538], ["O", 0.6618, 0.8957, 0.8813], ["Al", 0.6528, 0.193, 0.7813], ["O", 0.4054, 0.3481, 0.6646], ["O", 0.1784, 0.6584, 0.0637], ["N", 0.0645, 0.9365, 0.0584], ["Si", 0.3277, 0.0093, 0.4152], ["Si", 0.4763, 0.38, 0.7977], ["O", 0.3119, 0.4855, 0.9939], ["Al", 0.9935, 0.8128, 0.3241], ["Al", 0.0958, 0.2979, 0.05], ["N", 0.4428, 0.9025, 0.6988], ["O", 0.7547, 0.6511, 0.0943], ["O", 0.7687, 0.4343, 0.6823], ["O", 0.4689, 0.3271, 0.0623], ["Si", 0.3035, 0.257, 0.7446], ["O", 0.1603, 0.2715, 0.5185], ["O", 0.2338, 0.837, 0.911], ["Si", 0.5622, 0.6205, 0.8348], ["Si", 0.4606, 0.3931, 0.5357], ["O", 0.2202, 0.3285, 0.3112], ["O", 0.2425, 0.2816, 0.0657], ["N", 0.9073, 0.6014, 0.777], ["O", 0.6477, 0.0813, 0.4652], ["Si", 0.3448, 0.3467, 0.0046], ["Al", 0.5964, 0.8696, 0.7422], ["O", 0.9426, 0.601, 0.2225], ["O", 0.8099, 0.214, 0.7164], ["O", 0.762, 0.8807, 0.4372], ["O", 0.3006, 0.8718, 0.1125], ["O", 0.8291, 0.9635, 0.0191], ["Si", 0.9929, 0.522, 0.8847], ["O", 0.0113, 0.5357, 0.4331], ["O", 0.9134, 0.8656, 0.2144], ["Al", 0.1846, 0.6077, 0.7141], ["O", 0.5721, 0.5178, 0.0977], ["Si", 0.5271, 0.4033, 0.1679], ["O", 0.4516, 0.7185, 0.5313], ["O", 0.3971, 0.965, 0.3052], ["Si", 0.6459, 0.6023, 0.0203], ["O", 0.015, 0.3027, 0.1694], ["O", 0.8783, 0.7029, 0.3951], ["O", 0.0569, 0.1695, 0.9791], ["Si", 0.1886, 0.5472, 0.9821], ["O", 0.8121, 0.4362, 0.1375], ["Si", 0.1058, 0.598, 0.5175], ["O", 0.6731, 0.9194, 0.6303], ["N", 0.3, 0.1166, 0.7018], ["Si", 0.8742, 0.3473, 0.7171], ["O", 0.0206, 0.1219, 0.6724], ["Si", 0.1651, 0.2261, 0.3879], ["O", 0.4096, 0.4442, 0.2333], ["O", 0.355, 0.7444, 0.2805], ["N", 0.0719, 0.7005, 0.6223], ["N", 0.1921, 0.7026, 0.4576], ["O", 0.8344, 0.2634, 0.2919], ["O", 0.8433, 0.0508, 0.5664], ["O", 0.2312, 0.5526, 0.301], ["Si", 0.7577, 0.3754, 0.2564], ["Si", 0.7648, 0.9997, 0.9031], ["Si", 0.3171, 0.9288, 0.9793], ["Si", 0.7972, 0.5093, 0.802], ["O", 0.5227, 0.853, 0.1489], ["Al", 0.1509, 0.8018, 0.0967], ["O", 0.6001, 0.3287, 0.8012], ["N", 0.5572, 0.7056, 0.7116], ["Si", 0.9047, 0.5665, 0.351], ["O", 0.2604, 0.9112, 0.4827], ["O", 0.5402, 0.5046, 0.5696], ["O", 0.1562, 0.9056, 0.6599], ["Si", 0.4037, 0.858, 0.2145], ["Si", 0.9497, 0.7183, 0.7062], ["O", 0.0885, 0.4406, 0.9939], ["N", 0.6853, 0.5539, 0.8803], ["Si", 0.5494, 0.1476, 0.532], ["O", 0.1768, 0.307, 0.732], ["O", 0.4678, 0.5174, 0.807]]}, "run_times": ["r²SCAN and HSE06 on the channel's crystal in our DFT code (8 atoms): 8 s on 16 vCPUs (Intel Xeon).", "melt, quench and vibrations of the glass with PET-MAD, 6 runs (120 atoms): 2,501 to 3,074 s each on 4 vCPUs (AMD EPYC).", "r²SCAN relaxation of the glass in our DFT code, 6 runs (120 atoms): 108 to 483 s each on 16 vCPUs (AMD EPYC, Intel Xeon).", "levels of the glass in our DFT code, once with HSE06 and twice with dielectric-dependent PBE0, 6 runs (120 atoms): 172 to 740 s each on 16 vCPUs (AMD EPYC, Intel Xeon).", "melt and quench of the insulator on the channel with PET-MAD, 10 runs (288 atoms): 874 to 2,252 s each on 16 vCPUs (AMD EPYC, Intel Xeon).", "r²SCAN relaxation of the stack in our DFT code, 10 runs (384 atoms): 168 to 975 s each on 16 vCPUs (AMD EPYC, Intel Xeon)."]}